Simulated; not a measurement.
{"formula": "CrPSeS3", "space_group": "C2/m", "property": "magnetic ordering temperature, exchange couplings and magnons", "method": {"name": "r²SCAN+rVV10 fit to collinear orders' energies, with a classical Monte Carlo", "program": "The DFT code and UppASD 6.0.2", "known_error": "On insulators in our tests, it came within a quarter of the measured ordering temperature for 8 of 17, and was mostly too high."}, "notes": ["These values belong to the calculated collinear order, which may well not be the real one, and another order would have others.", "The couplings are from the energies of collinear orders, with the relaxed crystal held. 19 runs were made, in cells of up to 24 atoms. The k-meshes have 16 to 32 points.", "The Curie–Weiss temperature is much rougher than an ordering temperature, and can have the wrong sign where couplings compete.", "A coupling's neighbours are the number of such pairs that an atom of its first site has, on average.", "With the same couplings, quantum spins S would have mean-field and Curie–Weiss temperatures (S + 1)/S times as large as these classical ones.", "For Cr, Mn, Fe and Ni, r²SCAN's couplings are about 1.2 to 2.2 times too strong (judging by Alaei et al., arXiv:2504.15764). Classical spins order too low, which partly hides that in the temperature.", "The remaining notes are on the crystal's structure and ground state.", "Without a U, the gap in r²SCAN+rVV10 of a compound with moments on an open d shell can be several times too narrow.", "r²SCAN+rVV10 can choose the wrong magnetic order, or give one to a crystal that really has none."], "caution": "Some of these results are doubtful; see the notes after them.", "values": {"neel_temperature_K": null, "mean_field_temperature_K": null, "curie_weiss_temperature_K": 82, "model_keeps_the_order": null, "magnon_bandwidth_meV": null, "mean_spins_with_what_they_induce_μB": {"Cr": 3.0}, "chief_couplings": [{"pair": "Cr–Cr", "distance_Å": 3.55, "neighbours": 1, "spins": "parallel", "J_meV": 9.3}, {"pair": "Cr–Cr", "distance_Å": 3.84, "neighbours": 1, "spins": "parallel", "J_meV": 15.8}, {"pair": "Cr–Cr", "distance_Å": 5.6, "neighbours": 2, "spins": "opposed", "J_meV": -0.7}, {"pair": "Cr–Cr", "distance_Å": 7.28, "neighbours": 2, "spins": "parallel", "J_meV": -0.18}, {"pair": "Cr–Cr", "distance_Å": 7.39, "neighbours": 2, "spins": "parallel", "J_meV": -1.1}]}, "structure": {"cell": {"a": 11.202, "b": 7.388, "c": 6.185, "beta": 90.9}, "sites": [["Cr", "4g", 0, 0.24, 0], ["P", "4i", 0.1979, 0, 0.837], ["Se", "4i", 0.3978, 0, 0.7947], ["S", "4i", 0.1262, 0, 0.1467], ["S", "8j", 0.1347, 0.2312, 0.7042]], "relaxed_in": "r²SCAN+rVV10", "starting_structure": "a calculated one from the Open Quantum Materials Database"}, "ground_state": {"method": "r²SCAN+rVV10", "program": "dft", "energy_above_hull_meV_per_atom": 0, "magnetic_order": "antiferromagnetic"}, "notes_on_the_results": {"notes": ["They are fitted to E = −Σ J e·e over pairs of unit vectors, so a positive J favours parallel spins. There are 8 couplings, out to 7.4 Å, which take in those of longer bonds. Of the couplings, 3 are too small to tell from none, and taken as none. The fit misses the energies by 0.32 meV per spin, where those energies span 27 meV per spin. With only 7 of the couplings it misses by 0.86, so the others may be standing in for something else, and the results are rough.", "All of one atom's couplings add up to: Cr +23.9 meV. In such a sum each counts as positive where it favours this order. In the model, parallel spins lie 1.4 meV per spin above this order, with the structure held.", "Cooled in UppASD, the model ends in another collinear order, 0.36 meV per spin below this order. That gain is 2.9% of the cooled state's energy. In that state the Cr–Cr pairs at 7.28 Å that are parallel in this order have a mean cosine of −1.00. The gain is under twice what the fit misses its own energies by, so it doesn't show which state is really lower.", "In a classical Monte Carlo (UppASD) the cooled state orders at 27 K, against 95 K in mean field. Since that state isn't the collinear order that was calculated, neither of its temperatures is given as a value."]}, "run_times": {"this_property": ["r²SCAN+rVV10 single point, 17 runs (24 atoms, spin-polarised): from 8 s (16 k-points) to 17 s (18 k-points) on 16 vCPUs (AMD EPYC), summing to 2.9 min.", "r²SCAN+rVV10 single point, 2 runs (12 atoms, 32 k-points, spin-polarised): 16 to 21 s each on 4 vCPUs (AMD EPYC).", "UppASD, classical Heisenberg Monte Carlo temperature scan with the model's ground state (4 spins and 16 couplings per cell, supercells of some thousands of spins): 27 s on 16 vCPUs (Intel Xeon).", "Together these used 56 vCPU-minutes."]}}